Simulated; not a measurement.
{"formula": "SnGe3", "space_group": "P-4m2", "property": "phonon-limited electrical resistivity", "method": {"name": "An attempt at harmonic phonons and their coupling to the electrons by linear response in r²SCAN, without spin–orbit coupling, and then at the Boltzmann equation, whose result our own script scales to the converged plasma energy", "program": "dft"}, "notes": ["The resistivity is the ordered model's. Scattering by disorder is left out, and can far outweigh the phonons', so the disordered alloy's may be many times higher.", "The DFT code relaxed the crystal again in r²SCAN, where its volume is the same. Linear response gave its harmonic phonons and their coupling to the electrons, on a mesh that stands for a supercell 12 Å wide. The electrons' smearing of 0.4 eV, with which the phonons were calculated, can hide a weak charge-density wave.", "The remaining notes are on the crystal's structure and ground state.", "r²SCAN puts grey tin, the reference for Sn, about 0.1 eV per atom too far below white tin, the metal (against the real difference in Mehl et al., arXiv:2010.07168). So a metal's formation energy can be about 0.1 eV too high for each Sn atom, as our fit to measured intermetallics also finds, with a wide scatter. That changes its energy above the hull only where elemental Sn is a competing phase."], "caution": "Some of these results are doubtful; see the notes after them.", "structure": {"cell": {"a": 4.17, "c": 5.929}, "sites": [["Sn", "1a", 0, 0, 0], ["Ge", "1c", 0.5, 0.5, 0.5], ["Ge", "2g", 0, 0.5, 0.2675]], "relaxed_in": "r²SCAN", "starting_structure": "an ordered model of a disordered alloy, made by putting other elements into a structure from the Materials Project or the Crystallography Open Database and relaxing it with the learned potential PET-OMat"}, "values": {"resistivity_300K_microohm_cm": null}, "ground_state": {"method": "r²SCAN", "program": "dft", "energy_above_hull_meV_per_atom": 48, "magnetic_order": "none"}, "notes_on_the_results": {"notes": ["No value is given. It is a semimetal or a poor metal, with a plasma energy of 0.6 eV in r²SCAN, whose few carriers depend too much on the functional and the mesh.", "Its Fermi surface has features that are too fine for the mesh. The run's numbers follow all the same. They may be far off.", "By the Boltzmann equation, phonons give a perfect crystal 45.1 μΩ cm at 300 K, as the inverse of its mean conductivity. It is 41.1 in the plane of a and b, and 55.7 along c.", "Carriers, in r²SCAN: a plasma energy of 0.62 eV, 0.02 states per eV per atom at the Fermi level, and a root mean square speed of 0.40 × 10⁶ m/s. The plasma energy is a root mean square over directions. It is 0.633 in the plane of a and b, and 0.605 along c.", "Scattering: λ = 0.02, and λ_tr = 0.02 with each collision counted by how much it turns the current. Half of λ_tr comes from phonons under 7.8 meV. The lifetime, by Drude's formula, is 279 fs.", "In μΩ cm, the resistivity is 1207 λ_tr over the square of the plasma energy in eV, times 0.95 for how fully 300 K excites the phonons, and times 0.81 for the rest: the current favours the states that scatter least, and the bands change within kT of the Fermi level. With only the temperature and the phonons' excitation changed, as in Ziman's formula, it rises by 0.365% per K at 300 K, and falls to 7.7 μΩ cm at 77 K, where that formula errs high. Half of the resistivity at 77 K comes from phonons under 7.2 meV.", "The mean free path, weighted by the current, is 185 nm. A square wire 8 nm wide along c, the best of three directions at right angles, would have 408 μΩ cm, if its walls scatter every electron diffusely. That isn't converged, so it isn't among the values.", "By Drude's formula, the resistivity is scaled from the plasma energy on the Fermi surface's mesh to the converged one. The mean free path isn't scaled, and its change with the mesh isn't given. With an eighth of the points on the mesh for the Fermi surface, the resistivity comes out 67% higher, and changes by up to 78% along single directions, and the wire's differs by 39%. The density of states on the mesh for the Fermi surface is 8% below the converged one, so λ is probably about as much too low. The phonons' own mesh wasn't refined. The phonons were calculated directly at only some of the wavevectors that would double the primitive cell, so an instability there could be missed. They are only interpolated at q = (0.5, 0, 0), q = (0.5, 0, 0.5), q = (0.5, 0.5, 0) and q = (0.5, 0.5, 0.5) in the reciprocal axes of the cell that is given.", "The remaining notes are on the crystal's structure and ground state.", "The ground state's bands, in r²SCAN, touch or overlap only slightly, and that functional can close a real gap."], "on_the_method": {"known_error": "In our tests it gave 0.35 to 1.6 times the measured resistivities of 37 compounds, and typically 0.85 times. Those runs had passed the checks that this one failed."}}, "run_times": {"this_property": ["r²SCAN single point (4 atoms, 96 k-points): 5 s on 4 vCPUs (AMD EPYC).", "r²SCAN relaxation (4 atoms, 392 k-points, 3 steps): 11 s on 4 vCPUs (AMD EPYC).", "r²SCAN relaxation (4 atoms, 1,936 k-points, 2 steps): 9 s on 16 vCPUs (AMD EPYC).", "r²SCAN DFPT electron–phonon coupling with its ground state, Boltzmann resistivity and Eliashberg equations (4 atoms, 486 k-points, 18-point q-mesh, 9,216-point fine k- and q-mesh): 24 min on 16 vCPUs (AMD EPYC).", "Together these used 6.6 vCPU-hours."]}}